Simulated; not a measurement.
{"reaction": "BH2(OMe) → BH2 + OMe", "what": "Loss of OMe from methoxyborane as a radical, in the gas", "ligands": {"OMe": "methoxo"}, "about": "Each species is calculated as one uncharged molecule in vacuum, in its lowest form found, whatever its form in a real solid, liquid or vapour. Molecules are chosen to fill series, and some have never been made.", "series": ["Loss of OMe from MH2(OMe) as a radical, in the gas", "Loss of X from BH2X as a radical, in the gas", "Loss of OMe from B(OMe)Z2 as a radical, in the gas"], "method": {"program": "The DFT code, in Gaussian basis sets, with all electrons and scalar relativity (X2C).", "structures": "Shapes, conformers and spins were searched with the learned potential OrbMol-v2. The lowest few of each spin were then relaxed in PBE0-D3(BJ), which also gave the harmonic vibrations. That used x2c-TZVPPall on C and H, and the energies' basis on other atoms.", "energies": "Single points on those structures, each with a search for lower electronic states, in x2c-TZVPPall (quadruple zeta from K on) with added diffuse functions, and with no counterpoise correction. Open shells are unrestricted, and so is a singlet where that lowers it. Each species has the spin that is lowest in ωB97M-V, which is the main method. ωB97M(2) is a double hybrid.", "CCSD(T)": "On restricted Hartree–Fock orbitals, in x2c-TZVPPall, plus MP2's change on going to x2c-QZVPPall with added diffuse functions. Hf to Hg instead have cc-pwCVTZ-PP and cc-pwCVQZ-PP, with core potentials. The valence is correlated, with any shells just under it, and the rest is frozen. It isn't extrapolated to a complete basis.", "thermal_terms": "An ideal gas at 1 bar, of rigid rotors with PBE0-D3(BJ)'s unscaled harmonic vibrations. The entropy of modes under about 100 cm⁻¹ is damped by Grimme's formula. Only one conformer counts, so entropies and free energies of floppy molecules are rough. All the methods share these terms, and the spin–orbit shift.", "charges_and_bond_orders": "Intrinsic charges and spin populations come from the DFT code's own form of intrinsic atomic orbitals, and bond orders are Wiberg–Mayer indices in similar orbitals.", "spin_orbit_coupling": "Only degenerate radicals' first-order lowering is counted, from their PBE0 orbitals, or for a free atom from the DFT code's built-in PBE atom."}, "check_against_measurements": "This reaction counts as unchecked, as the check had too few cases like it. On 36 measured main-group bond enthalpies (nearly all to H, halogens or alkyls, and none of them to Ga or In), ωB97M-V is off by a mean of 10 kJ/mol (3.1%), and passes the marks that were set beforehand.", "check_of_the_search": "Of 139 random reactions that were searched again, with 2.5 times the effort and other random starts, 0 of 263 species and 2 of 32 saddles came out over 4 kJ/mol lower. The largest fall in a barrier was 41 kJ/mol (13%). The reaction enthalpies moved by a mean of 0.1 kJ/mol (0.04%). That leaves out 1 whose repeat hadn't ended.", "products_less_reactants": {"enthalpy_at_298_K_kJ_per_mol": {"ωB97M-V": 586.9, "PBE0-D3(BJ)": 566.0, "r²SCAN-D4": 554.1, "ωB97M(2)": 589.1, "CCSD(T)": 586.8}, "agreement": "The 5 values agree on its sign. They span 35 kJ/mol, or 6% of ωB97M-V's.", "its_parts_kJ_per_mol": {"ωB97M-V electronic energy": 614.5, "spin–orbit shift": -0.8, "PBE0-D3(BJ) zero-point energy": -34.2, "heating to 298 K": 7.4}, "PBE0-D3(BJ)_entropy_at_298_K_J_per_mol_K": 160, "ωB97M-V_Gibbs_energy_at_1_bar_kJ_per_mol": {"298 K": 539, "500 K": 506, "700 K": 473}, "D3(BJ)_dispersion's_part_of_PBE0's_value_kJ_per_mol": 3.4}, "the_broken_bond_in_PBE0-D3(BJ)": {"ligand": "OMe", "distances_Å": {"B–O": 1.339}, "bond_order": 1.3, "relaxed_force_constant_N_per_m": 708, "ligand's_intrinsic_charge_e": -0.14, "ligand's_Bader_charge_e": -0.77, "electronic_energy_to_part_the_unrelaxed_fragments_kJ_per_mol": 601, "their_relaxation_afterwards_kJ_per_mol": {"the rest": -2, "the ligand": -6}}, "ceilings_on_the_rate": {"method": "A rough ceiling, as no path was searched: the equilibrium constant, times the rate at which the two products would rejoin if every collision of hard spheres 5 Å across did so, and at most kT/h. A barrier to rejoining, a change of spin or the need to line up makes the real rate lower, perhaps by powers of ten. It's the forward rate alone, in the high-pressure limit, so a small molecule at a reactor's pressure can be far slower, and a surface far faster. The rates aren't checked against measurements, and an error of 10 kJ/mol changes one 8-fold at 300 °C. The methods share their entropies, whose error can be tenfold too, and isn't in the spread.", "200 °C": {"log10_of_the_rate_per_s": {"ωB97M-V": -46.3, "PBE0-D3(BJ)": -44.0, "r²SCAN-D4": -42.6, "ωB97M(2)": -46.5, "CCSD(T)": -46.3}, "spread_across_methods_in_powers_of_ten": 3.9, "in_ωB97M-V": {"set_by": "the products' parting", "ΔH_kJ_per_mol": 589, "log10_of_the_prefactor_of_exp(−ΔH/RT)_per_s": 18.7}}, "300 °C": {"log10_of_the_rate_per_s": {"ωB97M-V": -35.0, "PBE0-D3(BJ)": -33.1, "r²SCAN-D4": -32.0, "ωB97M(2)": -35.2, "CCSD(T)": -34.9}, "spread_across_methods_in_powers_of_ten": 3.2, "in_ωB97M-V": {"set_by": "the products' parting", "ΔH_kJ_per_mol": 589, "log10_of_the_prefactor_of_exp(−ΔH/RT)_per_s": 18.7}}, "400 °C": {"log10_of_the_rate_per_s": {"ωB97M-V": -27.0, "PBE0-D3(BJ)": -25.4, "r²SCAN-D4": -24.5, "ωB97M(2)": -27.2, "CCSD(T)": -27.0}, "spread_across_methods_in_powers_of_ten": 2.7, "in_ωB97M-V": {"set_by": "the products' parting", "ΔH_kJ_per_mol": 589, "log10_of_the_prefactor_of_exp(−ΔH/RT)_per_s": 18.7}}}, "species": [{"species": "BH2(OMe)", "name": "methoxyborane", "formula": "CH5BO", "spin": "singlet", "starts_relaxed": {"by the learned potential": 24, "by DFT, until clearly higher": 3}, "in_PBE0-D3(BJ)": {"bonds_to_the_centre": [{"ligand": "H", "count": 2, "distances_Å": {"B–H": 1.203}, "bond_order": 0.97, "relaxed_force_constant_N_per_m": 357, "ligand's_intrinsic_charge_e": -0.03}, {"ligand": "OMe", "count": 1, "distances_Å": {"B–O": 1.339}, "bond_order": 1.3, "relaxed_force_constant_N_per_m": 708, "ligand's_intrinsic_charge_e": -0.14}], "angles_degrees": {"H–B–H": [123], "H–B–O": [117, 120]}, "centre's_charge_e": {"intrinsic": 0.15, "Bader": 2.05}, "dipole_moment_D": 1.63, "highest_filled_level_eV": -8.62, "orbital_gap_eV": 8.11, "zero_point_energy_kJ_per_mol": 167.5, "entropy_at_298_K_J_per_mol_K": 268, "strongest_harmonic_infrared_bands_[cm⁻¹,km/mol]": [[1029, 63], [1401, 213], [1505, 48], [2541, 109], [2649, 173]], "atoms_Å": "B 0.000 0.000 0.000; H -0.462 -0.910 0.636; H -0.635 0.623 -0.799; C 2.130 -0.301 1.086; O 1.279 0.359 0.170; H 2.494 0.426 1.814; H 2.982 -0.710 0.542; H 1.605 -1.107 1.604"}}, {"species": "BH2", "name": "boron dihydride", "formula": "H2B", "spin": "doublet", "⟨S²⟩_in_ωB97M-V": 0.751, "starts_relaxed": {"by the learned potential": 8, "by DFT, until clearly higher": 3}, "in_PBE0-D3(BJ)": {"bonds_to_the_centre": [{"ligand": "H", "count": 2, "distances_Å": {"B–H": 1.191}, "bond_order": 1.0, "relaxed_force_constant_N_per_m": 385, "ligand's_intrinsic_charge_e": 0.03}], "angles_degrees": {"H–B–H": [129]}, "centre's_charge_e": {"intrinsic": -0.07, "Bader": 1.27}, "centre's_intrinsic_spin_population": 1.02, "dipole_moment_D": 0.5, "highest_filled_level_eV": -6.16, "orbital_gap_eV": 3.82, "zero_point_energy_kJ_per_mol": 37.8, "entropy_at_298_K_J_per_mol_K": 194, "strongest_harmonic_infrared_bands_[cm⁻¹,km/mol]": [[978, 8], [2583, 14], [2755, 93]], "atoms_Å": "B 0.000 0.000 0.000; H -1.164 -0.142 0.206; H 0.718 -0.601 -0.736"}}, {"species": "OMe", "name": "methoxyl radical", "formula": "CH3O", "smiles": "C[O]", "spin": "doublet", "⟨S²⟩_in_ωB97M-V": 0.754}], "run_times": ["search over shapes, conformers and spins, with the learned potential OrbMol-v2, 3 runs (3 to 8 atoms): 11 to 17 s each on 4 vCPUs (AMD EPYC).", "PBE0-D3(BJ) relaxations and vibrations, in the DFT code, 3 runs (3 to 8 atoms): 26 to 67 s each on 4 vCPUs (AMD EPYC).", "single points in four functionals, with PBE0's charges and bond orders, in the DFT code, 3 runs (3 to 8 atoms): 17 to 43 s each on 4 vCPUs (AMD EPYC).", "CCSD(T) in a triple-zeta basis, and MP2 in a quadruple-zeta one, in the DFT code (8 atoms): 12 s on 8 vCPUs (AMD EPYC).", "CCSD(T) in a triple-zeta basis, and MP2 in a quadruple-zeta one, in the DFT code, 2 runs (3 to 5 atoms): 8 to 16 s each on 4 vCPUs (AMD EPYC).", "PBE0-D3(BJ) single points of the two unrelaxed fragments, in the DFT code (3 atoms): 8 s on 4 vCPUs (AMD EPYC)."]}